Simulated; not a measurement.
{"formula": "BiScO4", "space_group": "Cmmm", "property": "large polarons", "method": {"name": "r²SCAN, by Fröhlich's model and Feynman's solution of it, from the band masses, the Born charges and the vibrations at Γ", "program": "dft", "known_error": "In our tests on six simple semiconductors and halides, the electrons' coupling lay within 20% of the value that follows from measurements in five (listed by Devreese, arXiv:cond-mat/0004497) and was half of it in CuCl (whose measured phonon we took from memory), and holes, edges of d or f bands and compounds of Pb, Bi or Po weren't tested."}, "notes": ["Spin–orbit coupling is left out. Where an edge is made of the levels of Bi, other than s levels, it can change that carrier's mass severalfold, and the other values change with the mass.", "Masses are in electron masses, at the polar phonons' energy from each band edge, and α is the Fröhlich coupling. The model leaves out short-range forces, which can trap a carrier whatever its α."], "caution": "Some of these results are doubtful; see the notes after them.", "structure": {"cell": {"a": 6.735, "b": 6.992, "c": 3.282}, "sites": [["Bi", "2a", 0, 0, 0], ["Sc", "2c", 0.5, 0, 0.5], ["O", "4g", 0.3059, 0, 0], ["O", "4j", 0, 0.1952, 0.5]], "relaxed_in": "r²SCAN", "starting_structure": "a calculated one from the Alexandria database"}, "values": {"electron_frohlich_coupling": 0.942, "electron_polaron_binding_meV": 66, "electron_polaron_mass_m_e": 0.31, "hole_frohlich_coupling": 2.39, "hole_polaron_binding_meV": 170, "hole_polaron_mass_m_e": 2.8, "mean_longitudinal_polar_phonon_meV": 69}, "ground_state": {"method": "r²SCAN", "program": "dft", "energy_above_hull_meV_per_atom": 22, "magnetic_order": "none"}, "notes_on_the_results": {"notes": ["ε∞ is 5.39 and ε₀ is 16.9, and 1/ε∞ − 1/ε₀, as a mean over directions, is 0.127. The longitudinal polar modes that screen most lie between 38 and 86 meV.", "Electrons, at Γ: the conductivity mass is 0.27, and α uses ⟨√m⟩² = 0.27. Summed over the polar modes, α is 0.94, and with a mean phonon of 69 meV the length √(ħ/2mω) is 14.3 Å. The polaron is bound by 65.7 meV, and its mass is 0.31.", "Holes, at Γ: the conductivity mass is 1.7, and α uses ⟨√m⟩² = 1.7. Summed over the polar modes, α is 2.39, and with a mean phonon of 69 meV the length √(ħ/2mω) is 5.6 Å. That is only a few atomic spacings, so the model's values are rough, and the carrier may well trap itself and hop. The polaron is bound by 170 meV, and its mass is 2.8.", "With so narrow a calculated gap, ε∞ and a light band's mass can be far off, and the polarons' values with them.", "The remaining notes are on the crystal's structure and ground state.", "At its size, the gap in r²SCAN is typically 20 to 40% too narrow, by our tests, and can be under half the real one."]}, "run_times": {"this_property": ["r²SCAN DFPT Γ-point phonons, permittivity and Born charges with their ground state (6 atoms, 512 k-points, further k-points of its own for the field's response): 42 s on 16 vCPUs (AMD EPYC).", "r²SCAN single point with band energies (6 atoms, 300 k-points, bands at 56 k-points): 7 s on 4 vCPUs (AMD EPYC).", "Together these used 12 vCPU-minutes."]}}